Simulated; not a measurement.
{"material": "amorphous Al₂O₃", "defect": "Be in place of Al", "method": "These results are calculated by density functional theory, in the hybrid HSE06 unless a key names another functional. The film is modelled by 6 periodic cells, with no surface, which were chosen from 8 for a low energy and a wide gap. First the learned potential PET-MAD-S 1.6 quenched them from the melt at about 60 K/ps, with springs to keep hot anions from pairing. r²SCAN then aged each by keeping whichever of over 100 local disturbances lowered it, and r²SCAN+rVV10 relaxed it to zero stress. Plain r²SCAN then relaxed its atoms once more. Each site is a random Al atom of a cell. The film only relaxes about the defect, and isn't melted or annealed with it, so an impurity that was there during growth may be bonded otherwise. Our plane-wave PAW DFT code relaxed each charge at fixed volume and spin, first in r²SCAN (500 eV) from distorted starts and from the neighbouring charges' structures, and then in HSE06 (450 eV) from the best of those, at the k-point (¼, ¼, ¼), with Γ too for the band edges. Spin–orbit coupling and zero-point motion are left out. Charged cells have Kumagai and Oba's correction, and vertical levels that of Gake et al., both in our own code, with the film's dielectric constants from perturbation theory in r²SCAN, at Γ in one to three of its cells.", "known_error": "In our tests, mostly on vacancies, H and main-group guests in oxides and nitrides, a site's thermodynamic level in HSE06 moved by 0.05 eV in VASP at the same structures (root mean square), by 0.2 in a cell four times as large, and by 0.2 with 60% more starts, which moved a mean of six sites by 0.1. Most hardly moved, and a few by 1 eV or more. Those starts moved HSE06's vertical levels by 0.4 eV, and formation energies in both HSE06 and r²SCAN by 0.2, apart from two sites in Si₃N₄. Where we compared them, HSE06's gaps of such cells lay from about 1.5 eV under measured ones (SiO₂ and AlN) to about 1 over (Nb₂O₅), so whether a level near an edge is in a real film's gap isn't settled.", "check_against_measurements": "In HSE06, eleven vertical levels in amorphous oxides were 0.9 eV from measured absorption, photoemission and detrapping energies (root mean square), which misses our bar of 0.6, though an absorption also has the attraction that these leave out. The error in a change was 1.2 eV, against 2.1 for predicting none. HSE06's thermodynamic levels in two silicate glasses failed against redox potentials in melts: under 80% of pairs were in order, and changes were worse than predicting none. A melt compensates each charge and these cells don't, and the errors follow the defect's charge, by about 1 eV for each unit.", "definitions": "A level is the Fermi level at which two relaxed charges are equal in energy, whatever barrier lies between them. A vertical level keeps the atoms of its first charge, and has no attraction between electron and hole. Each method's edges are its own highest filled and lowest empty levels of the same cell with nothing added. They can be tail states, and they and the film's own traps can lie on the miscoordinated atoms that a fast quench leaves. U is the level at which a charge gains an electron less that at which it loses one. It is given only at sites where every carrier is on or beside the defect, and the spin on the Be changes in both steps with no bond between anions made or broken, so its mean needn't be the difference of the mean levels. A carrier counts as spread if under about half of it lies in a sphere of 15 atoms' volume. So small a cell can't hold a shallow, hydrogen-like state. A state with no unpaired electron is spin-restricted. Each method has its own state of each charge, which is the lowest that it found, except that one with a spread carrier has to be 0.7 eV lower to count, and one with a carrier trapped elsewhere 0.5 eV. Charges that weren't tried can be lower, as the film itself can trap further carriers. A bond is any contact within 0.45 Å of the covalent radii's sum that no third atom bridges at over 80°. Formation energies have the Fermi level at the method's own valence edge, and exchange atoms with hcp Be and fcc Al. They leave out what the glass itself gained, where undoing the defect shows a gain. If the Be held all the change, its formal valence would be the charge plus 3. An atom's spin or share is that in its Voronoi cell.", "charges_tried": ["0", "−1"], "site": "5 of 6", "place_angstrom": [1.05, 0.19, 1.58], "bonds_of_the_Al_that_was_there_in_r2scan": "O at 1.69, O at 1.79, O at 1.80, O at 1.81 Å", "the_host_cells_atoms_by_number_of_bonds_in_r2scan": {"Al": {"4": 24, "5": 18, "6": 2}, "O": {"2": 4, "3": 58, "4": 4}}, "structure_before_relaxing_made_from_the_r2scan_host": {"lattice_angstrom": [[10.76, 0.053, -0.124], [0.053, 10.451, 0.085], [-0.123, 0.085, 10.452]], "positions_angstrom": {"Al1": [5.57, 2.21, 2.63], "Al2": [6.56, 7.58, 10.44], "Al3": [8.26, 2.24, 7.97], "Al4": [1.29, 0.27, 4.81], "Al5": [3.82, 8.8, 1.04], "Al6": [1.55, 2.89, 6.32], "Al7": [9.18, 9.46, 0.87], "Al8": [4.74, 8.93, 8.48], "Al9": [1.46, 7.59, 5.53], "Al10": [5.71, 5.03, 8.74], "Al11": [4.79, 2.95, 6.31], "Al12": [0.52, 2.79, 3.82], "Al13": [7.01, 4.79, 1.19], "Al14": [9.42, 7.19, 7.05], "Al15": [5.37, 8.27, 4.06], "Al16": [2.75, 3.85, 2.06], "Al17": [10.48, 10.25, 8.64], "Al18": [10.44, 5.08, 5.86], "Al19": [2.83, 6.94, 2.74], "Al20": [4.54, 10.47, 5.92], "Al21": [7.46, 10.22, 8.78], "Al22": [10.41, 4.63, 1.31], "Al23": [8.62, 9.51, 6.16], "Al24": [3.4, 6.16, 10.21], "Al25": [3.14, 4.82, 4.74], "Al26": [3.12, 3.59, 9.37], "Al27": [5.78, 2.25, 10.0], "Al28": [2.93, 1.21, 8.31], "Al29": [8.92, 5.18, 9.27], "Al30": [6.13, 7.31, 6.44], "Al31": [8.54, 0.95, 3.16], "Al32": [6.01, 5.14, 3.85], "Al33": [3.06, 6.56, 7.48], "Al34": [6.32, 10.14, 1.97], "Al35": [1.97, 8.87, 8.66], "Al36": [7.49, 4.44, 6.65], "Al37": [0.41, 7.01, 9.93], "Al38": [7.26, 1.35, 5.45], "Al39": [3.32, 0.72, 3.01], "Al40": [8.61, 3.69, 3.66], "Al41": [7.81, 7.52, 2.64], "Al42": [0.09, 2.44, 9.64], "Al43": [0.0, 8.19, 3.4], "O44": [5.49, 1.46, 5.67], "O45": [1.37, 1.04, 3.14], "O46": [6.76, 8.82, 3.2], "O47": [6.01, 1.39, 1.1], "O48": [0.59, 1.65, 5.54], "O49": [2.71, 6.13, 5.79], "O50": [1.42, 7.17, 3.69], "O51": [3.29, 5.27, 3.04], "O52": [8.05, 2.66, 6.27], "O53": [7.42, 4.56, 4.71], "O54": [8.45, 0.11, 4.7], "O55": [7.04, 1.45, 9.08], "O56": [8.14, 3.91, 8.41], "O57": [0.55, 8.76, 9.71], "O58": [2.18, 8.19, 7.05], "O59": [5.66, 6.67, 4.78], "O60": [8.12, 8.06, 0.96], "O61": [2.06, 6.72, 9.09], "O62": [5.58, 8.93, 0.88], "O63": [3.78, 5.03, 8.49], "O64": [10.69, 9.37, 1.88], "O65": [9.83, 6.63, 8.74], "O66": [9.94, 9.14, 7.24], "O67": [5.09, 0.41, 3.1], "O68": [5.96, 3.98, 10.24], "O69": [1.73, 2.61, 9.02], "O70": [7.2, 2.04, 3.66], "O71": [0.63, 9.15, 4.82], "O72": [3.06, 0.19, 4.79], "O73": [4.6, 7.49, 7.51], "O74": [3.69, 2.42, 2.53], "O75": [8.96, 9.92, 9.63], "O76": [0.31, 1.04, 0.32], "O77": [3.44, 9.02, 9.66], "O78": [9.87, 1.58, 8.32], "O79": [6.56, 5.89, 7.41], "O80": [1.49, 0.12, 8.21], "O81": [6.68, 6.2, 2.35], "O82": [2.82, 10.17, 1.64], "O83": [3.09, 4.43, 0.42], "O84": [3.17, 2.38, 6.88], "O85": [5.46, 9.03, 5.64], "O86": [3.96, 8.22, 3.06], "O87": [7.87, 7.94, 6.38], "O88": [8.11, 0.08, 1.75], "O89": [8.69, 4.37, 1.95], "O90": [10.12, 4.03, 10.1], "O91": [0.2, 6.18, 1.0], "O92": [7.58, 5.92, 10.23], "O93": [5.14, 6.53, 10.01], "O94": [4.21, 10.43, 7.67], "O95": [2.98, 7.2, 1.03], "O96": [8.94, 5.47, 6.64], "O97": [10.19, 4.22, 4.36], "O98": [4.72, 4.14, 5.0], "O99": [0.75, 4.2, 7.04], "O100": [7.59, 0.22, 7.0], "O101": [0.03, 6.78, 6.06], "O102": [9.26, 7.51, 3.5], "O103": [5.93, 3.94, 2.46], "O104": [5.82, 3.59, 7.51], "O105": [4.11, 2.1, 9.4], "O106": [0.99, 3.67, 2.22], "O107": [6.44, 8.82, 8.99], "O108": [2.01, 3.51, 4.68], "O109": [9.7, 2.19, 3.15], "Be110": [1.05, 0.19, 1.58]}}, "gap_in_hse06_ev": 5.31, "gap_in_r2scan_ev": 4.22, "levels": [{"charges": "0/−1", "above_valence_edge_in_hse06_ev": 0.79, "below_conduction_edge_in_hse06_ev": 4.52, "above_valence_edge_in_r2scan_ev": 0.09, "notes_on_hse06": ["Here the spin changes on the atoms beside the Be, and hardly on the Be itself."]}], "vertical_levels": [{"from_charge": "0", "to_charge": "−1", "above_valence_edge_in_hse06_ev": 2.53, "below_conduction_edge_in_hse06_ev": 2.78}], "states_in_hse06": [{"charge": "0", "unpaired_electrons": 1, "carriers": "on or beside the defect", "lowest_of_the_charges_tried_at_fermi_levels": "below 0.79 eV", "formation_energy_in_r2scan_ev": 3.39, "bonds_of_the_added_Be": "O at 1.64, O at 1.67, O at 1.67, O at 1.68 Å", "atoms_with_most_spin": [{"atom": "O76", "spin": 0.9, "from_the_added_atom_angstrom": 1.7, "bonds": "Be at 1.68, Al at 1.86 Å"}], "other_minima": [{"uncorrected_energy_over_this_in_hse06_ev": -0.13, "unpaired_electrons": 1, "carriers": "some trapped elsewhere in the film"}], "unpaired_electrons_tried_in_either_method": [1], "starts": {"HSE06": 3, "r²SCAN": 10}, "largest_force_ev_per_angstrom": 0.028, "relaxed_positions_of_atoms_that_moved_over_0.15_angstrom": {"O76": [0.58, 1.13, 0.46], "Be110": [1.12, 0.16, 1.72]}}, {"charge": "−1", "unpaired_electrons": 0, "lowest_of_the_charges_tried_at_fermi_levels": "above 0.79 eV", "formation_energy_in_r2scan_ev": 3.48, "correction_included_in_hse06_ev": 0.32, "bonds_of_the_added_Be": "O at 1.56, O at 1.71, O at 1.71, O at 1.80 Å", "unpaired_electrons_tried_in_either_method": [0], "starts": {"HSE06": 2, "r²SCAN": 7}, "largest_force_ev_per_angstrom": 0.011, "relaxed_positions_of_atoms_that_moved_over_0.15_angstrom": {"Al42": [0.11, 2.33, 9.76], "O76": [0.34, 0.87, 0.36]}}]}